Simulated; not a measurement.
{"formula": "NbCo2B2", "space_group": "P2_1/m", "property": "electric field gradients and quadrupole couplings", "method": {"name": "r²SCAN", "program": "dft", "known_error": "In our tests on 74 crystals, 83 quadrupole couplings of various elements lay typically 10% from the measured ones, and within 25% four times in five, though small ones can be far off."}, "notes": ["The gradients are for atoms at rest. Vzz is the tensor's principal value of largest size. A coupling is the size of eQVzz/h, for the isotope's tabulated quadrupole moment Q (Stone, IAEA, INDC(NDS)-0833, 2021). A site's number counts its element's sites in the structure's order.", "The remaining notes are on the crystal's structure and ground state.", "r²SCAN puts the magnetic metals Cr, Fe and Co too low in energy beside many of their compounds, so one that has been made can seem unstable, most of all where that element is among its competing phases."], "caution": "Some of these results are doubtful; see the notes after them.", "values": {"sites": {"Nb": {"Vzz_1e21_V_per_m2": 3.62, "asymmetry": 0.03, "isotope": "93Nb", "quadrupole_coupling_size_MHz": 28.0, "highest_NQR_line_MHz": 4.66}, "Co1": {"Vzz_1e21_V_per_m2": -3.6, "asymmetry": 0.21, "isotope": "59Co", "quadrupole_coupling_size_MHz": 36.6, "highest_NQR_line_MHz": 7.8}, "Co2": {"Vzz_1e21_V_per_m2": -1.81, "asymmetry": 0.44, "isotope": "59Co", "quadrupole_coupling_size_MHz": 18.4, "highest_NQR_line_MHz": 3.86}, "B1": {"Vzz_1e21_V_per_m2": 0.47, "asymmetry": 0.31, "Vzz_axis": "along a", "isotope": "11B", "quadrupole_coupling_size_MHz": 0.457, "highest_NQR_line_MHz": 0.232}, "B2": {"Vzz_1e21_V_per_m2": -0.83, "asymmetry": 0.1, "Vzz_axis": "towards a neighbouring Co", "isotope": "11B", "quadrupole_coupling_size_MHz": 0.818, "highest_NQR_line_MHz": 0.41}}}, "structure": {"cell": {"a": 3.628, "b": 3.272, "c": 8.153, "beta": 95}, "sites": [["Nb", "2e", 0.2075, 0.25, 0.2536], ["Co", "2e", 0.3392, 0.25, 0.904], ["Co", "2e", 0.7502, 0.25, 0.4972], ["B", "2e", 0.2786, 0.25, 0.6498], ["B", "2e", 0.8563, 0.25, 0.9859]], "relaxed_in": "r²SCAN", "starting_structure": "a calculated one from the Alexandria database"}, "ground_state": {"method": "r²SCAN", "program": "dft", "energy_above_hull_meV_per_atom": 69, "magnetic_order": "none"}, "notes_on_the_results": {"notes": ["By Löwdin's projections, B1's p orbital along the axis of Vzz holds 0.91 electrons, and the two across it 0.94 each on average; B2's p orbital along the axis of Vzz holds 0.96 electrons, and the two across it 0.87 each on average. These counts move charge from anions to cations, so they compare only between sites with like neighbours, and to about 0.03 electron. In our tests an imbalance of under 0.2 electron followed the gradient poorly.", "At Nb, Co1 and Co2, a coarser mesh of k-points may change the gradient by up to a quarter, or by 0.04 × 10²¹ V/m² where it is small.", "The remaining notes are on the crystal's structure and ground state.", "Another structure of this formula, one from OQMD in space group I4/mmm, lies 53 meV per atom below the crystal."]}, "run_times": {"this_property": ["r²SCAN single point with electric field gradients, 2 runs (10 atoms): 31 s (2,028 k-points) and 38 s (4,160 k-points) on 16 vCPUs (Intel Xeon).", "r²SCAN single point (10 atoms, 936 k-points): 22 s on 16 vCPUs (Intel Xeon).", "Together these used 24 vCPU-minutes."]}}